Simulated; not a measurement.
{"formula": "Mg6NiCoO8", "space_group": "P4/mmm", "property": "refractive index and optical absorption", "method": {"name": "r²SCAN+U by independent particles, moved to HSE06's gap, without excitons, local fields, phonons or spin–orbit coupling", "program": "dft", "known_error": "We have no test on magnets, and in our tests on 54 other crystals with direct gaps over 1.2 eV, it missed the refractive index measured below the gap by 3% on average."}, "notes": ["In a magnet one shift for all transitions is crude, and those within an ion's own shell, which colour many such crystals, are missing. Its magnetic order, with its orbitals, has less symmetry than the given structure, and so adds to any difference between polarisations. Domains, or warmth, would average that part out.", "The onsets share the error of HSE06's gap. In our tests on 44 magnetic insulators of 3d metals, HSE06 missed the measured gap, mostly an edge of absorption, by 0.7 eV on average, and was usually too wide.", "The remaining notes are on the crystal's structure and ground state.", "In our tests on oxides, the gap in r²SCAN with a U missed measured ones by 0.5 eV on average, and was about as often too wide as too narrow.", "r²SCAN+U can choose the wrong magnetic order, or give one to a crystal that really has none."], "values": {"refractive_index_at_long_wavelengths": 1.82, "electronic_permittivity": 3.3, "refractive_index_at_589_nm": 1.84, "refractive_index_at_589_nm_by_polarisation": {"across c": 1.84, "along c": 1.85}, "birefringence_at_long_wavelengths": 0.002, "birefringence_at_589_nm": 0.003, "abbe_number": 40, "onset_of_direct_absorption_at_1_per_μm_eV": 4.88, "onset_above_band_gap_eV": 0.38, "onset_of_direct_absorption_at_10_per_μm_eV": 5.25, "direct_absorption_at_589_nm_per_μm": 0, "efficiency_of_an_ideal_solar_cell_0.5_μm_thick_by_direct_absorption_percent": 0.0}, "structure": {"cell": {"a": 4.206, "c": 8.416}, "sites": [["Mg", "1a", 0, 0, 0], ["Mg", "1b", 0, 0, 0.5], ["Mg", "4i", 0, 0.5, 0.2488], ["Ni", "1c", 0.5, 0.5, 0], ["Co", "1d", 0.5, 0.5, 0.5], ["O", "2e", 0, 0.5, 0.5], ["O", "2f", 0, 0.5, 0], ["O", "2g", 0, 0, 0.2501], ["O", "2h", 0.5, 0.5, 0.2476]], "relaxed_in": "r²SCAN+U (U = 2.4 eV on Ni and 2.3 eV on Co)", "starting_structure": "a calculated one from the Materials Project"}, "ground_state": {"method": "r²SCAN+U", "program": "dft", "energy_above_hull_meV_per_atom": 0, "magnetic_order": "antiferromagnetic"}, "notes_on_the_results": {"notes": ["Every transition is moved up by 1.14 eV, which makes the least direct gap 4.52 eV, as in HSE06. The band gap in HSE06 is 4.49 eV, and without phonons nothing is absorbed between the two. The calculated cell, of 32 atoms, is nearly 16 copies of a smaller one, whose bands it folds together, so the least direct gap here may be an indirect gap of that smaller cell.", "The transition across r²SCAN+U's least direct gap is forbidden or nearly so: its Kane energy 2|p|²/m is under 0.01 eV. The first transition at that point whose mean Kane energy is 1 eV or more lies 1.97 eV higher.", "Direct absorption that is under 1 per μm, but can still matter in a thick piece, begins at the least direct gap of 4.52 eV.", "Some polarisation reaches 1 per μm at 4.69 eV, and at 4.92 eV all of them do, a spread of 0.23 eV. By axis, it is first reached at 4.89 eV across c and 4.87 eV along c. In between, the strongest absorption falls back to 0.50 per μm, at 4.82 eV.", "Up to 12 eV, the mean ε₂, smoothed by 0.1 eV, has peaks of 2.2 at 5.7 eV, 2.5 at 6.5 eV and 1.6 at 8.0 eV."]}, "run_times": {"this_property": ["HSE06 single point with band energies (32 atoms, 24 k-points, bands at 5 k-points, spin-polarised): 4.8 min on 16 vCPUs (Intel Xeon).", "r²SCAN+U single point with independent-particle optics (32 atoms, 140 k-points, 238 bands, k·p interpolation between the k-points, spin-polarised): 2.0 min on 16 vCPUs (AMD EPYC).", "r²SCAN+U single point with independent-particle optics (32 atoms, 140 k-points, 1 k-point for the optics, 65 empty bands, spin-polarised): 89 s on 16 vCPUs (AMD EPYC).", "Together these used 2.2 vCPU-hours."]}}